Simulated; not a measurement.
{"formula": "YNiSb", "space_group": "F-43m", "property": "relaxed structure and ground state", "method": {"name": "r²SCAN+D4", "program": "dft", "in_general": "The crystal is relaxed with density functional theory in a plane-wave PAW code, using r²SCAN+D4, with spin. That is r²SCAN, a meta-GGA functional, with the D4 correction for dispersion forces. DFT starts from a learned potential's guess (PET-MAD or PET-OMat) where that lies near the starting structure, and from the starting structure too where the guess goes far. A few collinear magnetic orders are tried wherever a moment survives, and the relaxation keeps the starting symmetry unless such an order lowers it. All this is at 0 K, for perfectly ordered crystals, without zero-point energy, spin–orbit coupling or a Hubbard U. D4 adds an attraction between pairs of atoms, whose strength goes by their elements, their numbers of neighbours and their estimated charges, and a term for triples. For many elements the pairs' strength can change abruptly with the number of neighbours, which put steps of up to 40 meV per atom in the energies of their measured crystals as we scaled the cells. Such steps turned up with Be, Na, Mg, K, Ca, Cr, Mn, Fe, Co, Ni, Rb, Sr, Tc, Ru, Pd, In, Sn, Cs, Ba, Eu, Re, Os, Tl and Pb, though seldom with some of them. Smaller ones, of up to about 7 meV per atom, also turned up with some of the other elements, most often Mo and W."}, "notes": ["The dispersion term of r²SCAN+D4 can change abruptly with an atom's number of neighbours. As we scaled measured crystals' cells, this put steps of up to 12 meV per atom in the energies of some with Ni. We didn't check this crystal or its elements' references for such a step. One could make its cell and energy wrong."], "values": {"volume_Å3_per_atom": 20.94, "density_g_per_cm3": 7.12, "formation_energy_eV_per_atom": -0.996, "band_gap_eV": 0.4, "least_direct_gap_eV": 1.31, "magnetic_order": "none"}, "structure": {"cell": {"a": 6.311}, "sites": [["Y", "4a", 0, 0, 0], ["Ni", "4c", 0.25, 0.25, 0.25], ["Sb", "4b", 0.5, 0.5, 0.5]], "relaxed_in": "r²SCAN+D4", "starting_structure": "a measured one from the Crystallography Open Database", "before_relaxation": {"space_group": "F-43m", "cell": {"a": 6.312}, "sites": [["Y", "4a", 0, 0, 0], ["Ni", "4c", 0.25, 0.25, 0.25], ["Sb", "4b", 0.5, 0.5, 0.5]]}}, "measured": ["Measured at an unlisted temperature: a = 6.312 Å (Proc. Rare Earth Res. Conf., 11th 2, 642, 1974; COD 1523479). The relaxed volume is 0.1% smaller."], "notes_on_the_results": {"notes": ["Relaxed YNiSb: space group F-43m, 3 atoms in the primitive cell, 20.94 Å³ per atom, 7.12 g/cm³", "Neighbours: Y has 4 Ni at 2.73 Å and 6 Sb at 3.16 Å. Ni has 4 Sb at 2.73 Å and 4 Y at 2.73 Å. Sb has 4 Ni at 2.73 Å and 6 Y at 3.16 Å.", "Formation energy: −0.996 eV per atom, from hcp Y (space group P6_3/mmc, ferromagnetic in r²SCAN+D4, unlike the real metal; the moments lower it by about 40 meV per atom), ferromagnetic fcc Ni (space group Fm-3m) and rhombohedral Sb (space group R-3m).", "Magnetism: no moments survive from a start with parallel spins.", "Band gap (r²SCAN+D4): 0.40 eV, indirect, from Γ to X. The least direct gap is 1.31 eV, at a point near k = (0.17, 0.06, 0). Here k is in the reciprocal axes of the conventional cell."]}, "run_times": {"this_calculation": ["r²SCAN+D4 single point, 3 runs (3 atoms): from 3 s (864 k-points) to 8 s (5×5×5 k-mesh, spin-polarised) on 4 vCPUs, summing to 15 s.", "r²SCAN+D4 relaxation (3 atoms, 7×7×7 k-mesh, 4 steps): 10 s on 4 vCPUs (Intel Xeon).", "r²SCAN+D4 single point with band energies, 3 runs (3 atoms, 7×7×7 k-mesh): from 2 s (bands at 11 k-points) to 4 s (bands at 73 k-points) on 4 vCPUs (AMD EPYC), summing to 8 s.", "Together these used 2.2 vCPU-minutes."]}}